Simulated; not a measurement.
{"formula": "Cs2Pb2Cl5F", "space_group": "Amm2", "property": "band gap", "method": {"name": "HSE06, without phonons or spin–orbit coupling, but for the values that name the coupling", "program": "dft", "known_error": "In our tests on ten halides of Tl or Pb, HSE06 without spin–orbit coupling missed the measured gap by 0.3 eV on average, either way."}, "notes": ["The change that spin–orbit coupling makes to the gap is from HSE06 made self-consistent with it.", "In our tests on five halides of Tl or Pb, HSE06's gap with the coupling was 0.4 to 1.0 eV narrower than the measured one.", "Coordinates of k are in the reciprocal axes of the conventional cell."], "caution": "The crystal's structure or ground state is in some doubt; see the notes after the results.", "structure": {"cell": {"a": 5.68, "b": 10.015, "c": 11.196}, "sites": [["Cs", "2a", 0, 0, 0], ["Cs", "2a", 0, 0, 0.4422], ["Pb", "4e", 0.5, 0.2154, 0.6921], ["Cl", "2b", 0.5, 0, 0.2362], ["Cl", "4d", 0, 0.216, 0.7072], ["Cl", "4e", 0.5, 0.2024, 0.9538], ["F", "2b", 0.5, 0, 0.6076]], "relaxed_in": "r²SCAN+rVV10", "starting_structure": "a calculated one, made by putting other elements into a structure from the Materials Project or the Crystallography Open Database and relaxing it with the learned potential PET-OMat"}, "values": {"band_gap_eV": 3.2, "gap_type": "indirect", "valence_top_at": "zone-boundary point k = (0.5, 0, 0)", "conduction_bottom_at": "zone-boundary point k = (0.5, 0, 1)", "least_direct_gap_eV": 3.27, "least_direct_gap_at": "zone-boundary point k = (0.5, 0, 0)", "band_gap_with_spin_orbit_eV": 2.15, "gap_type_with_spin_orbit": "indirect, but nearly direct", "least_direct_gap_with_spin_orbit_eV": 2.17}, "ground_state": {"method": "r²SCAN+rVV10", "program": "dft", "energy_above_hull_meV_per_atom": 35, "band_gap_eV": 2.72, "band_gap_with_spin_orbit_eV": 1.75, "magnetic_order": "none"}, "notes_on_the_results": {"notes": ["The remaining notes are on the crystal's structure and ground state.", "The crystal's relaxation moved far from the starting structure."]}, "run_times": {"this_property": ["HSE06 single point with band energies, 2 runs (10 atoms): 14 s (3×3×3 k-mesh, bands at 3 k-points) and 27 s (36 k-points, bands at 5 k-points) on 16 vCPUs.", "HSE06+SOC single point with band energies (10 atoms, 3×3×3 k-mesh, bands at 3 k-points): 1.8 min on 16 vCPUs (Intel Xeon).", "Together these used 40 vCPU-minutes."]}}